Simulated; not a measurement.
{"formula": "Cs2GeCl6", "space_group": "Fm-3m", "property": "lattice thermal conductivity", "of": {"temperature_K": 600}, "method": {"name": "the phonons' Boltzmann equation with three-phonon, four-phonon and isotope scattering, and wave-like tunnelling between branches, on forces from r²SCAN+rVV10", "program": "The DFT code, phono3py 4.13 and FourPhonon 1.3, with our own scripts for the force constants", "known_error": "In our tests near 300 K, some in PBEsol, crystals that were too anharmonic for this method or had imaginary modes came out at 0.3 to 4 times the measured value."}, "notes": ["Wavevectors q are in the reciprocal axes of the conventional cell.", "The remaining notes are on the crystal's structure and ground state.", "The gap of a halide in r²SCAN+rVV10 is typically 25 to 35% too narrow, by our tests."], "caution": "Some of these results are doubtful; see the notes after them.", "structure": {"cell": {"a": 10.147}, "sites": [["Cs", "8c", 0.25, 0.25, 0.25], ["Ge", "4a", 0, 0, 0], ["Cl", "24e", 0.2281, 0, 0]], "relaxed_in": "r²SCAN+rVV10", "starting_structure": "a measured one from the Crystallography Open Database"}, "values": {"conductivity_W_per_m_K": null}, "ground_state": {"method": "r²SCAN+rVV10", "program": "dft", "energy_above_hull_meV_per_atom": 0, "magnetic_order": "none"}, "notes_on_the_results": {"notes": ["The conductivity isn't settled, since in displacements as large as thermal motion's at 600 K the cubic forces are 30.3% of the harmonic ones, and we trust force constants of the lattice at rest only up to 30%. The fitted force constants give no imaginary phonon.", "Its phonons' widths are on average 10.9% of their frequencies, where we trust this perturbation theory only up to 8%. Without four-phonon scattering, whose calculated rates are unsure once they are so high, the mean width would be 6.8%. The solution itself came to 0.53 W/(m K), as a mean over directions. That and the figures below may be far off, and count as no values. In our tests, crystals that were too anharmonic mostly came out at 0.4 to 0.9 times their measured conductivities, but CuI at 4 times. The force constants were fitted to the forces in 56 randomly displaced supercells, with Born charges found by perturbation theory with r²SCAN.", "The heat capacity is 1.41 MJ/(m³ K). In displacements as large as classical thermal motion's, the cubic forces are 30% of the harmonic ones. The strongest bonds set that figure, which says little of a loosely held atom. Over all the modes, most of which carry little heat, the phonons' widths are on average 10.9% of their frequencies, and would be 6.8% without four-phonon scattering. Four-phonon collisions make 24% of the scattering of those that carry the heat.", "Half of the heat is carried by phonons below 31 cm⁻¹, and nine tenths below 68, in a spectrum that reaches 323 and whose widest gap runs from 94 to 144. Half is carried by free paths of over 5.9 nm, in modes that hold 1.6% of the heat capacity. Half is carried by phonons that are faster than 1.5 km/s, and half by those that live longer than 3.0 ps. These medians follow whichever modes still carry the heat, so more scattering can raise them.", "By frequency, in steps of 25 cm⁻¹ from zero, the shares of the heat are 38, 45, 9, 2, 0, 0, 0, 0 and 2%, with 5% above 225. By branch, counted from the lowest at each wavevector, the first 6 carry 27, 28, 30, 1, 1 and 4%, and the other 21 together 9%.", "These are the 8 modes with the largest shares of the heat on this mesh of 1,331 wavevectors, each with its number of equivalent wavevectors, its frequency, speed and lifetime, and their joint share: branch 3 at q = (1/11, 1/11, 1/11), ×8, 15 cm⁻¹, 2.9 km/s, 16 ps, 5.5%; branch 3 at q = (2/11, 0, 0), ×6, 15 cm⁻¹, 2.5 km/s, 23 ps, 4.5%; branch 3 at q = (3/11, 1/11, 1/11), ×24, 27 cm⁻¹, 2.6 km/s, 4.5 ps, 2.9%; branch 1 at q = (3/11, 1/11, 1/11), ×24, 15 cm⁻¹, 1.7 km/s, 9.3 ps, 2.4%; branch 1 at q = (1/11, 1/11, 1/11), ×8, 7 cm⁻¹, 1.4 km/s, 27 ps, 2.4%; branch 2 at q = (1/11, 1/11, 1/11), ×8, 7 cm⁻¹, 1.4 km/s, 27 ps, 2.4%; branch 1 at q = (2/11, 2/11, 0), ×12, 11 cm⁻¹, 1.3 km/s, 28 ps, 2.3%; branch 3 at q = (5/11, 3/11, 1/11), ×48, 45 cm⁻¹, 2.0 km/s, 3.0 ps, 2.1%. The modes nearest Γ also stand for the longer waves that the mesh misses, so their shares, and those of the lowest frequencies, depend on the mesh. The four-phonon rates are sampled at random, so the lifetime and share of a mode that is scattered mostly that way can be far off.", "It would be 32% higher without four-phonon scattering, the same with one isotope of each element, and 1% lower by relaxation times, which treat every collision as resisting the flow. Tunnelling between modes gives 26% of it, or 0.14 W/(m K), which is left out of the shares of the heat above. Our own correction for the longest sound waves, which phono3py's mesh samples poorly, gives 7% of the conductivity. In grains of 100 nm, whose walls scatter every phonon, it is 0.49 W/(m K), or 92% as much. Of the heat in those grains, tunnelling aside, half is carried below 34 cm⁻¹ and nine tenths below 75, and the lowest three branches carry 83%. Tunnelling isn't calculated again for the mean values without four-phonon scattering, with one isotope of each element and in grains, but is held at 0.14 W/(m K).", "By the fitted force constants, the lowest optical mode at Γ is 59 cm⁻¹, with 98% of its kinetic energy on Cs; and the lowest mode of the waves that double the cell, at L, is 32 cm⁻¹, moving the atoms mostly across the wavevector, with 48% of its kinetic energy on Cs, 37% on Cl and 15% on Ge. Under 40 cm⁻¹ the fit can be off by tens of cm⁻¹, and can hide a weak instability.", "At 600 K its phonons are strongly damped. Heat then also shifts their frequencies, which is left out, and can change the value by a third or more.", "A separate calculation of its harmonic spectrum, by frozen waves, found no imaginary mode at its own wavevectors."]}, "run_times": {"this_property": ["Drawing of randomly displaced supercells: 1 s on 4 vCPUs (Intel Xeon).", "r²SCAN+rVV10 single point, 40 runs: from 9 s (36 atoms, 2 k-points) to 25 s (36 atoms, 4 k-points) on 4 vCPUs (AMD EPYC), summing to 9.4 min.", "r²SCAN+rVV10 single point, 20 runs: from 7 s (27 atoms, 9 k-points) to 14 s (45 atoms, 2×2×2 k-mesh) on 16 vCPUs (AMD EPYC), summing to 3.1 min.", "r²SCAN DFPT permittivity and Born charges with their ground state (9 atoms, 4×4×4 k-mesh, further k-points of its own for the field's response): 16 s on 4 vCPUs (AMD EPYC).", "phono3py and FourPhonon, phonon Boltzmann transport with three-phonon scattering and randomly sampled four-phonon processes, after a fit of force constants to given forces (9 atoms, 1,331 three-phonon q-points): 78 s on 16 vCPUs (AMD EPYC).", "Together these used 1.8 vCPU-hours."]}}